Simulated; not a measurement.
{"material": "amorphous Zr₉₀Ba₁₀ oxynitride with 40% N", "nominal_atomic_percent": {"Ba": 3.87, "N": 24.52, "O": 36.77, "Zr": 34.84}, "how_its_cells_were_made": "The learned potential PET-MAD-S 1.6 cooled 6 melts of about 98 atoms (starting temperature 3900 to 4500 K) at 86 to 260 K/ps, with its pressure corrected to DFT's, to 45% of their starting temperature, and then to 300 K in a few ps. VASP, in r²SCAN+rVV10 without spin, then relaxed each glass's atoms and volume at 0 K. Springs kept the hot anions from pairing. So fast a quench leaves more disorder than a real glass has, and the composition may really crystallise or unmix.", "cells": 6, "density": {"method": "The volume that VASP's r²SCAN+rVV10 gave after the learned potential's quench.", "known_error": "It was 4% from the measured density (root mean square) in 45 oxide glasses and dense films.", "g_per_cm3": 5.57}, "thermal_conductivity": {"method": "Calculated by the harmonic theory of Allen and Feldman, in r²SCAN+rVV10 without spin, by our plane-wave PAW DFT code. That relaxed each cell's atoms again at its volume, to 0.003 eV/Å, and found its force constants by perturbation theory, at 500 eV and Γ. They were interpolated to 4×4×4 wavevectors, with the long-ranged forces of the Born charges. A mode's diffusivity sums its couplings to the others by the heat flux, and we gave that sum's delta function a Gaussian's standard deviation of 1.1 meV, which is four spacings of the lower half of the modes. The modes have Bose–Einstein statistics, and the structure is frozen at every temperature. Anharmonicity, the long free paths of sound waves, any electrons' heat and a film's interfaces are left out.", "known_error": "It usually reads low, and it failed its check on films. For about 55 bulk oxide glasses at room temperature, it gave a median 0.8 of the measured value, and 0.65 to 1.1 for eight in ten. About a quarter of those were measured as diffusivities, which we multiplied by our own heat capacities. For 19 oxide and nitride films the median was 0.8 too, but that range was 0.5 to 1.6, and it predicted the changes between one laboratory's films no better than assuming none. In–Zn and In–Ga–Zn oxides read 0.45 to 0.75, and no oxide of Hf or Zr could be checked. Other temperatures are nearly unchecked, and the cold values can be much lower still, as Si₃N₄'s was at 100 K.", "numerical_tests": "In tests on three to fourteen oxide cells each, other k-points, a higher cutoff or HSE06 moved the value at 300 K by under 2%. Twice the atoms moved Al₂O₃'s by 2%, and SiO₂'s by −1 ± 8%. VASP's force constants, with our own sum, agreed within 3% in two cells.", "cautions": ["Some of these results are doubtful; see the notes after them."], "at_300_k_w_per_m_k": 0.896, "its_standard_error_over_the_cells": 0.02, "by_cell_at_300_k_w_per_m_k": {"1": 0.881, "2": 0.843, "3": 0.892, "4": 0.964, "5": 0.901, "6": 0.895}, "thermal_diffusivity_at_300_k_mm2_per_s": 0.39, "by_temperature_w_per_m_k": {"100 K": 0.45, "150 K": 0.626, "200 K": 0.75, "250 K": 0.836, "300 K": 0.896, "400 K": 0.969, "500 K": 1.01, "600 K": 1.03}, "notes_on_the_results": {"cautions": ["In cell 1, the Bragg reflections are near or over our limit for a glass, so there may be some crystalline order."]}}, "minimum_thermal_conductivity": {"method": "Cahill and Pohl's formula, for comparison, with the speeds of sound from Voigt's averages of VASP's r²SCAN+rVV10 elastic constants. For those a learned potential proposed how the ions follow a strain.", "known_error": "For about 75 oxides and nitrides, the value at 300 K was a median 1.0 times the measured one, and 0.7 to 1.6 for eight in ten. Such cells' Young's moduli average about a fifth under the measured ones, so the speeds are probably a tenth low.", "longitudinal_and_transverse_speeds_km_per_s": [5.73, 3.02], "at_300_k_w_per_m_k": 0.99, "at_high_temperature_w_per_m_k": 1.1}, "thermodynamics": {"method": "Our harmonic sums over the same r²SCAN+rVV10 modes of our DFT code, at constant volume.", "known_error": "They weren't checked against measurements. They leave out anharmonicity, expansion, the glass transition and the configurational entropy.", "heat_capacity_j_per_g_k": {"100 K": 0.169, "150 K": 0.258, "200 K": 0.327, "250 K": 0.377, "300 K": 0.413, "400 K": 0.458, "500 K": 0.483, "600 K": 0.498}, "vibrational_entropy_at_300_k_j_per_k_and_mole_of_atoms": 20.0, "zero_point_energy_mev_per_atom": 66.0}, "vibrations": {"method": "Our sums over the same harmonic r²SCAN+rVV10 modes and Allen–Feldman diffusivities of our DFT code, with the cells pooled. A participation ratio is 1 where all atoms share a mode's energy equally.", "known_error": "They weren't checked against measurements. In four cells of various glasses, VASP's wavenumbers agreed within about 5 cm⁻¹ (root mean square). So small a cell describes the lowest band poorly, and overstates a localised mode's participation ratio.", "columns": ["per cent of the modes", "their mean diffusivity in mm²/s", "per cent of the conductivity at 300 K", "their mean participation ratio at Γ", "per cent of the infrared intensity at Γ, by the Born charges of every cell"], "by_wavenumber_per_cm": {"0 to 50": [1.5, 0.995, 4.9, 0.15, 0.2], "50 to 100": [6.8, 0.581, 13.1, 0.21, 1.0], "100 to 150": [9.6, 0.493, 15.3, 0.31, 1.8], "150 to 200": [9.6, 0.454, 13.7, 0.35, 3.5], "200 to 250": [8.9, 0.397, 10.7, 0.38, 5.5], "250 to 300": [8.6, 0.343, 8.6, 0.4, 9.7], "300 to 350": [7.8, 0.307, 6.6, 0.4, 14.3], "350 to 400": [7.3, 0.311, 5.9, 0.35, 15.0], "400 to 450": [7.4, 0.325, 5.8, 0.34, 13.9], "450 to 500": [7.4, 0.308, 5.0, 0.33, 13.3], "500 to 550": [7.0, 0.28, 3.9, 0.31, 8.8], "550 to 600": [5.2, 0.248, 2.4, 0.26, 6.0], "600 to 650": [2.7, 0.212, 0.9, 0.25, 1.9], "650 to 700": [3.6, 0.287, 1.5, 0.26, 1.8], "700 to 750": [3.4, 0.251, 1.1, 0.2, 1.7], "750 to 800": [2.4, 0.151, 0.4, 0.12, 1.0], "800 to 850": [0.6, 0.057, 0.0, 0.05, 0.4], "850 to 900": [0.2, 0.028, 0.0, 0.03, 0.1], "900 to 950": [0.1, 0.071, 0.0, 0.02, 0.2]}}, "dielectric_response": {"method": "Perturbation theory in r²SCAN+rVV10 by our DFT code, on a shifted 2×2×2 mesh, with the ions' part from the harmonic modes at Γ. One soft mode can dominate that part in a cell, so these are medians over every cell.", "known_error": "These weren't themselves checked against measurements. In 356 oxide cells both constants were a median 2% above those of a method in VASP, whose static constant erred by about 25% against measured oxides. That one was 1.6 to 1.8 times too high for five of nine films with much La or Zr, and only 0.4 to 0.6 of the four highest measured constants, those of Nb₂O₅, SrTa₂O₆, LaLuO₃ and a bismuth borate.", "electronic_dielectric_constant": 5.85, "static_dielectric_constant": 27.7, "mean_born_charges_e": {"Ba": 2.9, "N": -3.4, "O": -2.74, "Zr": 4.96}}, "notes_on_the_results": {"remarks": ["1 of the 6 melts showed Bragg peaks at first, and ended amorphous only when cooled again, faster."]}, "run_times": ["r²SCAN+rVV10 relaxation, perturbation theory with a field and Allen–Feldman sums in our DFT code, 6 runs (98 to 99 atoms): 511 to 622 s each on 16 vCPUs (AMD EPYC)."]}